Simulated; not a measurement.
{"formula": "VIrCuGa", "space_group": "F-43m", "property": "spin–orbit splittings at the band edges", "method": {"name": "r²SCAN with spin–orbit coupling", "program": "dft", "known_error": "In our tests on 11 semiconductors with no atom heavier than tellurium, r²SCAN's split-off energies were typically 5% under the measured ones (in Carrier and Wei, arXiv:cond-mat/0403409), while its gaps are usually too narrow, and its spin splittings have had only one test against measurement (Sakano et al., arXiv:1205.3005)."}, "notes": ["The bands, and so the gap, were made self-consistent with spin–orbit coupling, with no atom moved.", "Coordinates of k are in the reciprocal axes of the conventional cell.", "The remaining notes are on the crystal's structure and ground state.", "In an intermetallic compound, boride, carbide or silicide of a transition metal, the gap in r²SCAN can be too wide as well as too narrow."], "caution": "Some of these results are doubtful; see the notes after them.", "values": {"r²SCAN_gap_without_the_coupling_eV": 0.1, "r²SCAN_gap_with_the_coupling_eV": 0.06, "valence_top_at": "near k = (0.49, 0.49, 0.49)", "conduction_bottom_at": "X", "valence_spin_splitting_meV": 9, "valence_spin_splitting_coefficient_α_eV_Å": 0.17, "conduction_spin_splitting_meV": 0, "conduction_spin_splitting_coefficient_α_eV_Å": "under 0.05"}, "structure": {"cell": {"a": 5.973}, "sites": [["V", "4a", 0, 0, 0], ["Ir", "4c", 0.25, 0.25, 0.25], ["Cu", "4d", 0.75, 0.75, 0.75], ["Ga", "4b", 0.5, 0.5, 0.5]], "relaxed_in": "r²SCAN", "starting_structure": "a calculated one from the Alexandria database"}, "ground_state": {"method": "r²SCAN", "program": "dft", "energy_above_hull_meV_per_atom": 74, "magnetic_order": "none"}, "notes_on_the_results": {"notes": ["r²SCAN's gap with the coupling, 0.06 eV, is well under HSE06's with spin–orbit coupling, 0.77, which can make the spin splittings many times too large.", "Without the coupling, neither edge is a threefold level that lies clear of the other bands, so no split-off energy is given.", "Spins at the valence edge: the band's two branches lie 8.6 meV apart. The edge lies 0.025 Å⁻¹ from L, where time reversal makes them meet, and 2.4 meV higher than the band there. Near L they part by 2αk, with a linear coefficient α of 0.17 eV Å along [1 1 1] and next to nothing across it. The two branches carry next to no spin.", "Spins at the conduction edge: the band's two branches lie within 1 meV of each other. Near X they have no splitting that is linear in k, or one with a coefficient under 0.05 eV Å. The fit gives about 0.022, which is too small to be resolved here."]}, "run_times": {"this_property": ["r²SCAN+SOC single point with band energies (4 atoms, 8×8×8 k-mesh, with a search for the band edges over many further k-points): 10 s on 4 vCPUs (AMD EPYC)."]}}